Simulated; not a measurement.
{"formula": "ZnAu2(CN)4", "space_group": "C2/c", "property": "surface energy and band edges", "of": {"face": "(1 1 -1)", "terminations": ["N (out of ZnN), with Zn (out of ZnN) at 0.21 Å, C at 0.30 Å, Au at 0.97 Å, N at 1.10 Å, CN (out of C2N) at 1.37 Å, N at 1.56 Å, AuC at 1.69 Å, C at 2.06 Å, CN (out of CN2) at 2.17 Å and CN at 2.32 Å beneath it as cut", "N (out of CN2), with C (out of C2N) at 0.79 Å, N (out of ZnN) at 1.99 Å, Au at 2.08 Å, Zn (out of ZnN) at 2.20 Å and C at 2.29 Å beneath it as cut"]}, "method": {"name": "r²SCAN on a slab", "program": "dft"}, "notes": ["The cut isn't flat, but goes round some atoms.", "The cut breaks 2.5 Zn–N (1.95 to 1.96 Å) bonds per nm², for the two new faces together.", "The slab's two sides differ, so its energy and stress are their means, and any pair of numbers is in the order of the terminations.", "The slab is bare and stoichiometric. A learned potential (PET-OMat) chose its cut.", "The values leave out spin–orbit coupling.", "The remaining notes are on the crystal's structure and ground state.", "A real form can lie above another if it is made at high pressure or temperature. DFT can also misrank two forms, as r²SCAN puts rutile above anatase, and hcp Co above bcc.", "The gap in r²SCAN is typically 20 to 30% too narrow, by our tests.", "With spin–orbit coupling a gap in r²SCAN is usually too narrow, so it needn't be nearer the real one than the gap without."], "caution": "Some of these results are doubtful; see the notes after them.", "structure": {"cell": {"a": 9.993, "b": 10.683, "c": 15.686, "beta": 98.73}, "sites": [["Zn", "8f", 0.228, 0.4676, 0.2432], ["Au", "4a", 0, 0, 0], ["Au", "4c", 0.25, 0.25, 0], ["Au", "8f", 0.079, 0.3025, 0.5095], ["C", "8f", 0.0081, 0.3781, 0.0995], ["C", "8f", 0.0881, 0.0051, 0.3956], ["C", "8f", 0.1613, 0.2257, 0.6192], ["C", "8f", 0.2247, 0.3428, 0.8898], ["N", "8f", 0.0685, 0.4202, 0.1618], ["N", "8f", 0.1428, 0.0042, 0.3357], ["N", "8f", 0.2069, 0.1722, 0.681], ["N", "8f", 0.2131, 0.4003, 0.8266]], "relaxed_in": "r²SCAN", "starting_structure": "a measured one from the Crystallography Open Database", "slab": {"atoms": 132, "thickness_A": 20.6, "surface_cell": {"a": 7.31, "b": 16.61, "gamma": 97.3}}}, "values": {"mean_surface_energy_J_per_m2": null, "ionisation_energy_eV": null, "electron_affinity_eV": null}, "ground_state": {"method": "r²SCAN", "program": "dft", "energy_above_hull_meV_per_atom": 281, "magnetic_order": "none"}, "notes_on_the_results": {"notes": ["As cut, the slab has an electric field inside, from a polar cut or from charge that passes between its sides, and it wasn't relaxed. Another termination of this face needn't have one. Such a field tilts a slab's levels, and makes its energy depend on its thickness. So its figures are unreliable, and none is given as a value.", "The remaining notes are on the crystal's structure and ground state.", "Another structure of this formula, one from the Materials Project in space group P6_422, lies 8 meV per atom below the crystal.", "The ground state's band edges weren't searched for again with spin–orbit coupling, so its gap with that may be too wide."], "on_the_method": {"known_error": "None applies, since it gives no value."}}, "run_times": {"this_property": ["The learned potential PET-OMat, first guess at the structure, which DFT may not use (44 atoms): 16 s on 4 vCPUs (AMD EPYC).", "The learned potential PET-OMat, screening and relaxations of candidate slabs, 7 runs: from 7 s (at most 128 atoms) to 16 min (at most 200 atoms, 9 faces) on 16 vCPUs, summing to 37 min.", "r²SCAN single point, 23 runs: from 14 s (44 atoms, 18 k-points) to 28 min (132 atoms, 32 k-points, cell with vacuum) on 16 vCPUs (Intel Xeon), summing to 2.4 h.", "r²SCAN relaxation in a fixed cell (88 atoms, 9 k-points, cell with vacuum, 29 steps): 7.0 min on 16 vCPUs (Intel Xeon).", "r²SCAN single point with band energies (44 atoms, 12 k-points, bands at 1 k-point): 21 s on 16 vCPUs (Intel Xeon).", "r²SCAN single point with band energies (44 atoms, 9 k-points, bands at 1 k-point): 29 s on 4 vCPUs (Intel Xeon).", "HSE06 single point with band energies (44 atoms, 9 k-points, bands at 2 k-points): 34 s on 32 vCPUs (Intel Xeon).", "Together these used 51 vCPU-hours.", "These runs were for 7 cuts of its faces together."]}}